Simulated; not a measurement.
{"material": "amorphous SiO₂/largely crystalline HfO₂ with an oxide layer of 50% Sn and 50% Sr", "family": "dipole layers between amorphous silica and largely crystalline hafnia", "design": {"dopant": "Sr", "codopant": "Sn", "share": 50}, "added_cations_1e14_per_cm2": {"Sn": 3.63, "Sr": 3.63}, "method": "Learned potentials made this structure. NEP89 quenched the two films, and PET-MAD relaxed them, and then, with every mass set to 25 u, melted the middle of the stack at 5000 K, held it at 3200 K for 4.5 ps, cooled it to 1400 K in 9 ps and then to 100 K, and relaxed it. r²SCAN at 500 eV (PAW, Γ point, dipole correction) then relaxed it for up to 12 steps, towards 0.12 eV/Å. Atoms tagged 0 stayed where the potentials put them, and those tagged 2 moved as one body. The undoped stacks' and crystalline oxides' values were calculated beforehand in the DFT code, with the same PAW files. A threshold shift is the vacuum step of a blank, which is the same stack with a layer of HfO₂, less this stack's.", "check_against_measurements": "This method missed its check: for six elements, differences between mean shifts were 0.32 V off, where 0.25 was allowed and predicting no change gives 0.44. That supports a large change's direction, and not its size. The other quantities are unchecked. No measured shift was compared for Sn. Measured with Sr alone, in other stacks: the most negative of five caps of unknown dose (Kirsch et al., Applied Physics Letters, 2008), whose shifts were 0.25 to 0.6 V in size (Sivasubramani et al., VLSI Symposium 2007).", "limits": "There is no silicon channel, gate metal or fixed charge, and the layer was put at the interface by hand. The potentials have no explicit long-range electrostatics. PET-MAD's energies favour large dipoles more than r²SCAN's do, so it probably exaggerates differences between layers. The slab's free faces can set its gap. The melt's height is fixed by an assumed volume for each oxide, which the added thickness mostly repeats.", "note": "This is one small glass. Its step scatters from glass to glass by 0.6 to 1.2 V, depending on the layer, so only the mean of many is a prediction. A state's shares are as the DFT code divides it among the atoms, and another division would give other shares.", "zero_of_the_shifts": "The blank only adds HfO₂ to HfO₂, which should shift nothing, yet its vacuum step lies 0.26 ± 0.05 V from that of the stack with no layer, for an unknown cause. So the zero of these shifts is unsure by about that much, and those from the blank were mostly more negative than the measured ones.", "threshold_shift_of_all_cells_V": {"mean": -0.624, "standard_error": 0.077, "cells": 123, "mean_from_the_stack_with_no_layer": -0.378}, "r2SCAN": {"vacuum_step_hafnia_less_silica_eV": -0.77, "slab_gap_eV": 3.376, "highest_filled_state_shares": {"O": 0.95, "Si": 0.0, "Hf": 0.03, "Sn": 0.01, "Sr": 0.01}, "lowest_empty_state_shares": {"O": 0.6, "Si": 0.04, "Hf": 0.03, "Sn": 0.29, "Sr": 0.05}, "threshold_shift_V": -0.647, "largest_force_left_eV_per_angstrom": 0.032, "dopants": {"Sn": {"effective_coordination_number": 4.87, "oxygen_bond_angstrom": 2.022, "share_of_its_oxygens_on_Si": 0.39, "share_of_its_oxygens_on_Hf": 0.39}, "Sr": {"effective_coordination_number": 5.83, "oxygen_bond_angstrom": 2.561, "share_of_its_oxygens_on_Si": 0.6, "share_of_its_oxygens_on_Hf": 0.3}}, "Si_O_Si_bridges": 42, "oxygens_on_one_Si": 12, "O_O_bonds": 0}, "structure_from_the_learned_potentials": {"cell_angstrom": [10.5, 10.5, 29.0], "elements": "O O O O O O Si O O O O O Si Si O O Si O O Si O O Si Si O O O Si O Si Si O O O O O Si O O O Si O O Si Si Si O Si Si Si Si Si O O Si Si O O O O O Si O O Si O O O O O O O Hf O Hf Hf O Hf Hf Hf O Hf O O O O O O O Hf Hf O Hf Hf O O O O Hf O O O Hf O O O O Hf O O O O O Hf O O O Hf Hf Hf O Hf O O O Hf Hf O O O O O O O O O O Hf Hf O O O Hf O Sn O O O Sr Sn O Sn Sn O Sr O O O O O Sr O O Sr", "tags": "11011101000011110100001111110101011001101010001011111001111110011000000121112121222212212121211121221121211211122111211112222122112212222121112211111111111111111111", "positions_angstrom": [[10.029, 3.227, 10.838], [2.286, 10.047, 13.177], [5.738, 10.232, 6.16], [9.013, 2.083, 15.309], [2.042, 3.833, 11.596], [5.391, 1.39, 10.378], [6.43, 6.566, 7.388], [2.106, 7.235, 11.599], [1.25, 0.537, 7.273], [0.655, 1.933, 5.153], [3.642, 8.702, 6.598], [6.142, 5.999, 8.91], [8.524, 6.52, 11.384], [4.796, 6.307, 9.791], [10.056, 1.183, 8.893], [5.53, 9.391, 10.026], [0.728, 7.141, 7.789], [1.832, 2.259, 9.576], [9.621, 7.134, 5.242], [8.644, 1.46, 8.127], [10.139, 5.967, 7.547], [3.02, 0.403, 5.48], [3.581, 4.36, 11.711], [1.067, 2.707, 10.969], [7.599, 7.763, 10.889], [4.659, 3.199, 12.049], [10.031, 7.023, 11.253], [10.233, 2.264, 16.399], [0.461, 9.756, 5.047], [6.103, 8.389, 11.215], [0.999, 1.764, 8.31], [3.979, 4.993, 10.256], [2.16, 6.698, 7.137], [1.076, 7.47, 9.287], [8.313, 5.138, 10.546], [4.944, 6.432, 6.674], [1.363, 0.512, 5.657], [8.054, 2.712, 9.055], [5.977, 8.842, 12.72], [7.773, 0.113, 7.901], [4.518, 0.16, 9.703], [8.379, 9.39, 5.731], [8.346, 6.234, 13.02], [7.14, 9.61, 6.788], [4.124, 10.233, 6.538], [3.674, 7.267, 7.309], [7.323, 2.966, 11.478], [10.28, 2.947, 6.138], [0.839, 7.832, 10.808], [9.132, 6.877, 14.351], [1.896, 10.436, 11.687], [8.455, 3.504, 10.437], [3.302, 4.527, 18.234], [0.056, 8.493, 7.194], [9.87, 8.713, 5.741], [5.904, 2.204, 11.719], [1.109, 1.367, 11.855], [0.767, 9.424, 11.057], [3.636, 5.337, 13.011], [6.253, 0.41, 15.772], [0.57, 3.62, 16.102], [9.252, 5.818, 6.19], [8.962, 2.128, 6.676], [5.21, 7.004, 11.178], [0.526, 5.161, 15.636], [9.746, 4.379, 5.547], [3.961, 7.389, 8.904], [6.796, 8.162, 7.451], [7.65, 5.815, 6.596], [4.055, 0.388, 8.031], [0.745, 3.134, 7.453], [3.166, 10.492, 10.617], [5.166, 6.738, 22.422], [8.735, 1.761, 20.281], [5.218, 0.595, 18.735], [8.685, 5.875, 18.675], [5.165, 2.854, 23.896], [6.952, 8.396, 19.828], [3.415, 4.15, 23.526], [1.976, 0.177, 17.997], [1.666, 2.855, 23.898], [6.917, 9.401, 23.523], [10.416, 0.371, 22.137], [6.915, 2.9, 21.941], [5.888, 3.6, 15.174], [5.168, 8.106, 23.893], [5.165, 0.046, 23.948], [3.497, 1.728, 18.144], [3.414, 2.899, 21.941], [1.565, 5.826, 18.694], [3.416, 9.401, 23.523], [3.329, 7.12, 18.352], [6.913, 4.15, 23.526], [10.368, 3.161, 19.804], [5.259, 9.604, 20.239], [1.616, 4.331, 20.103], [3.416, 0.372, 22.134], [8.662, 9.511, 20.001], [8.664, 6.736, 22.424], [10.419, 8.151, 21.937], [4.664, 6.002, 16.437], [7.246, 7.384, 17.994], [10.416, 9.398, 23.524], [1.577, 1.825, 20.069], [3.417, 5.623, 22.136], [2.054, 9.216, 16.524], [5.304, 8.502, 15.824], [1.665, 6.736, 22.421], [6.87, 1.855, 18.375], [7.977, 7.814, 14.978], [10.385, 7.24, 18.461], [8.666, 8.105, 23.894], [8.665, 0.047, 23.953], [6.92, 3.26, 19.819], [10.362, 4.732, 18.357], [5.099, 4.225, 19.934], [10.417, 2.898, 21.944], [8.624, 0.48, 18.534], [0.065, 8.641, 19.85], [3.277, 3.093, 19.77], [0.052, 10.276, 18.575], [5.167, 1.487, 22.423], [3.417, 8.15, 21.939], [1.665, 5.296, 23.949], [5.165, 5.296, 23.95], [5.097, 5.664, 18.455], [1.666, 1.486, 22.425], [8.667, 2.856, 23.898], [6.939, 4.784, 18.295], [1.929, 9.574, 19.825], [8.662, 5.296, 23.952], [6.914, 5.622, 22.136], [1.707, 7.081, 20.323], [6.919, 8.151, 21.938], [1.665, 8.105, 23.892], [6.918, 0.374, 22.135], [1.667, 0.046, 23.951], [3.579, 8.467, 19.882], [10.415, 4.15, 23.527], [3.864, 9.678, 18.153], [5.266, 6.986, 20.104], [8.5, 6.968, 20.321], [8.668, 1.488, 22.426], [10.413, 5.623, 22.138], [2.004, 6.624, 13.414], [8.814, 10.038, 16.66], [6.796, 9.844, 18.299], [0.947, 1.174, 16.381], [3.554, 3.93, 15.783], [6.981, 2.038, 14.965], [9.497, 5.74, 15.509], [3.489, 7.771, 16.435], [7.137, 9.02, 16.416], [9.686, 2.253, 17.941], [0.356, 9.852, 14.889], [6.178, 1.386, 13.108], [1.201, 5.011, 14.164], [0.07, 7.565, 13.98], [1.6, 6.002, 16.526], [8.646, 4.327, 20.101], [4.552, 10.1, 14.03], [5.071, 1.777, 20.323], [3.294, 7.649, 14.444], [5.712, 6.578, 14.069]]}, "structure_after_r2SCAN": {"cell_angstrom": [10.5, 10.5, 29.0], "elements": "O O O O O O Si O O O O O Si Si O O Si O O Si O O Si Si O O O Si O Si Si O O O O O Si O O O Si O O Si Si Si O Si Si Si Si Si O O Si Si O O O O O Si O O Si O O O O O O O Hf O Hf Hf O Hf Hf Hf O Hf O O O O O O O Hf Hf O Hf Hf O O O O Hf O O O Hf O O O O Hf O O O O O Hf O O O Hf Hf Hf O Hf O O O Hf Hf O O O O O O O O O O Hf Hf O O O Hf O Sn O O O Sr Sn O Sn Sn O Sr O O O O O Sr O O Sr", "tags": "11011101000011110100001111110101011001101010001011111001111110011000000121112121222212212121211121221121211211122111211112222122112212222121112211111111111111111111", "positions_angstrom": [[9.986, 3.214, 10.819], [2.242, 10.05, 13.145], [5.738, 10.232, 6.16], [8.904, 2.062, 15.108], [1.992, 3.873, 11.527], [5.41, 1.4, 10.299], [6.43, 6.566, 7.388], [2.104, 7.252, 11.575], [1.25, 0.537, 7.273], [0.655, 1.933, 5.153], [3.642, 8.702, 6.598], [6.142, 5.999, 8.91], [8.523, 6.532, 11.247], [4.796, 6.308, 9.789], [10.055, 1.186, 8.886], [5.516, 9.39, 9.982], [0.728, 7.141, 7.789], [1.828, 2.254, 9.572], [9.621, 7.134, 5.242], [8.644, 1.46, 8.127], [10.139, 5.967, 7.547], [3.02, 0.403, 5.48], [3.542, 4.34, 11.667], [1.031, 2.718, 10.945], [7.607, 7.769, 10.729], [4.571, 3.132, 11.981], [10.026, 7.044, 11.161], [10.124, 2.201, 16.2], [0.461, 9.756, 5.047], [6.14, 8.395, 11.147], [0.999, 1.764, 8.31], [3.984, 4.991, 10.234], [2.16, 6.698, 7.137], [1.12, 7.499, 9.262], [8.334, 5.155, 10.404], [4.944, 6.432, 6.674], [1.363, 0.512, 5.657], [8.036, 2.703, 9.029], [6.089, 8.858, 12.646], [7.773, 0.113, 7.901], [4.516, 0.166, 9.68], [8.379, 9.39, 5.731], [8.303, 6.216, 12.864], [7.14, 9.61, 6.788], [4.124, 10.233, 6.538], [3.674, 7.267, 7.309], [7.25, 3.062, 11.414], [10.28, 2.947, 6.138], [0.85, 7.853, 10.777], [9.094, 6.829, 14.198], [1.882, 10.455, 11.658], [8.428, 3.524, 10.391], [3.181, 4.449, 18.014], [0.056, 8.493, 7.194], [9.87, 8.713, 5.741], [5.877, 2.216, 11.649], [1.092, 1.384, 11.834], [0.76, 9.448, 11.011], [3.61, 5.298, 12.975], [6.098, 0.422, 15.684], [0.481, 3.532, 15.895], [9.252, 5.818, 6.19], [8.962, 2.128, 6.676], [5.228, 7.014, 11.167], [0.424, 5.069, 15.444], [9.746, 4.379, 5.547], [3.961, 7.389, 8.904], [6.796, 8.162, 7.451], [7.65, 5.815, 6.596], [4.055, 0.388, 8.031], [0.745, 3.134, 7.453], [3.179, 10.518, 10.622], [5.03, 6.746, 22.214], [8.594, 1.757, 20.07], [5.111, 0.568, 18.484], [8.56, 5.854, 18.472], [5.029, 2.862, 23.687], [6.849, 8.388, 19.632], [3.279, 4.158, 23.317], [1.858, 0.095, 17.725], [1.53, 2.863, 23.69], [6.781, 9.409, 23.315], [10.28, 0.379, 21.929], [6.779, 2.908, 21.733], [5.81, 3.599, 15.022], [5.032, 8.114, 23.685], [5.029, 0.055, 23.739], [3.339, 1.623, 17.96], [3.278, 2.908, 21.732], [1.432, 5.806, 18.471], [3.28, 9.409, 23.315], [3.191, 7.066, 18.163], [6.777, 4.158, 23.317], [10.246, 3.16, 19.604], [5.122, 9.595, 20.001], [1.494, 4.329, 19.881], [3.28, 0.38, 21.926], [8.562, 9.493, 19.819], [8.528, 6.745, 22.215], [10.283, 8.159, 21.729], [4.579, 6.014, 16.286], [7.211, 7.406, 17.775], [10.28, 9.406, 23.316], [1.435, 1.826, 19.936], [3.281, 5.631, 21.928], [1.901, 9.122, 16.327], [5.322, 8.456, 15.594], [1.529, 6.744, 22.213], [6.746, 1.85, 18.156], [7.998, 7.816, 14.826], [10.264, 7.228, 18.262], [8.53, 8.114, 23.686], [8.529, 0.055, 23.744], [6.788, 3.244, 19.614], [10.228, 4.708, 18.132], [4.952, 4.194, 19.765], [10.28, 2.906, 21.735], [8.528, 0.465, 18.367], [-0.028, 8.626, 19.647], [3.138, 3.038, 19.569], [-0.056, 10.248, 18.376], [5.031, 1.495, 22.215], [3.281, 8.158, 21.73], [1.529, 5.304, 23.74], [5.029, 5.304, 23.742], [4.936, 5.609, 18.291], [1.529, 1.495, 22.217], [8.531, 2.864, 23.69], [6.795, 4.78, 18.116], [1.861, 9.567, 19.562], [8.526, 5.304, 23.743], [6.778, 5.631, 21.928], [1.572, 7.085, 20.113], [6.783, 8.159, 21.73], [1.529, 8.113, 23.684], [6.782, 0.383, 21.927], [1.53, 0.054, 23.743], [3.472, 8.43, 19.678], [10.278, 4.158, 23.319], [3.831, 9.548, 17.823], [5.151, 6.972, 19.889], [8.359, 6.944, 20.117], [8.532, 1.496, 22.218], [10.277, 5.631, 21.929], [1.966, 6.601, 13.376], [8.72, 10.082, 16.448], [6.718, 9.83, 18.117], [0.824, 1.101, 16.166], [3.456, 3.974, 15.561], [6.882, 2.025, 14.882], [9.394, 5.64, 15.308], [3.511, 7.859, 16.314], [7.1, 8.991, 16.252], [9.589, 2.217, 17.741], [0.194, 9.798, 14.696], [6.183, 1.372, 13.006], [1.116, 4.95, 13.974], [0.043, 7.496, 13.852], [1.48, 5.918, 16.326], [8.523, 4.31, 19.893], [4.538, 10.066, 13.862], [4.946, 1.746, 20.091], [3.282, 7.643, 14.334], [5.701, 6.51, 13.971]]}, "run_times": ["melt and quench of 2 cells with the learned potential PET-MAD, 64 runs (164 atoms): 2,154 to 6,388 s each on 4 vCPUs (AMD EPYC, Intel Xeon).", "r²SCAN relaxation, 127 runs (164 atoms): 113 to 1,072 s each on 16 vCPUs (AMD EPYC, Intel Xeon).", "HSE06 single point, 3 runs (164 atoms): 432 to 1,224 s each on 16 vCPUs (AMD EPYC, Intel Xeon)."]}